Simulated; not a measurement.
{"formula": "SrSiAs2", "space_group": "C2/c", "property": "Bader charges", "method": {"name": "r²SCAN+rVV10, with Bader's analysis of the density", "program": "our DFT code", "known_error": "In our tests on over 100 crystals, our DFT code's and VASP's mean charges of an element differed by 0.01 e in the median, and by about 0.3 e at most, in perchlorates, where our DFT code's match a calculation with all the electrons."}, "notes": ["Sites are numbered by element in the order of the structure's list, and are given only where an element's atoms differ by 0.05 e or more.", "A Bader charge is not an oxidation state: in a salt it's usually smaller, and in an alloy it also counts how the atoms share the space.", "Our own script averages the atoms' charges, and gives any maximum of the density on a bond between two like atoms of a non-metal or metalloid to those atoms."], "caution": "The crystal's structure or ground state is in some doubt; see the notes after the results.", "values": {"mean_charges_e": {"Sr": 1.46, "Si": 1.34, "As": -1.4}, "charges_of_unlike_sites_e": {"Si1": 1.4, "Si2": 1.27, "As1": -1.31, "As2": -1.47, "As3": -1.37, "As4": -1.44, "As5": -1.39}, "mean_basin_volumes_Å3": {"Sr": 20.2, "Si": 12.9, "As": 33.9}}, "structure": {"cell": {"a": 10.697, "b": 10.66, "c": 14.386, "beta": 100.5}, "sites": [["Sr", "8f", 0.0217, 0.174, 0.3927], ["Sr", "8f", 0.2064, 0.4505, 0.1181], ["Si", "8f", 0.1028, 0.1885, 0.659], ["Si", "8f", 0.1445, 0.4375, 0.8379], ["As", "4e", 0, 0.4192, 0.25], ["As", "4e", 0, 0.9435, 0.25], ["As", "8f", 0.0307, 0.3303, 0.9394], ["As", "8f", 0.1937, 0.049, 0.562], ["As", "8f", 0.2388, 0.1927, 0.2475]], "relaxed_in": "r²SCAN+rVV10", "starting_structure": "a calculated one from the Alexandria database"}, "ground_state": {"method": "r²SCAN+rVV10", "program": "our DFT code", "energy_above_hull_meV_per_atom": 17, "magnetic_order": "none"}, "notes_on_the_results": {"notes": ["The remaining notes are on the crystal's structure and ground state.", "At its size, the gap in r²SCAN+rVV10 is typically 20 to 40% too narrow, by our tests, and can be under half the real one."]}, "run_times": {"this_property": ["Our DFT code, r²SCAN+rVV10 single point with Bader charges (32 atoms, 50 k-points): 69 s on 16 vCPUs (Intel Xeon)."]}}